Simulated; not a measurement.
{"formula": "ZrGeF6", "space_group": "Fm-3m", "property": "orbital make-up of the electronic states", "method": {"name": "r²SCAN, with Löwdin's projections of the states", "program": "our DFT code", "known_error": "In our tests on 61 crystals, our DFT code and VASP agreed within 0.05 eV on a centre and 1 point on a share nine times in ten, but another choice of orbitals often changes a share by 10 to 60% of itself, and typically moves a centre by 0.1 eV, or by 0.3 for an early metal's d and 0.7 for a metal's p."}, "notes": ["Our DFT code projects the states on free atoms' orbitals, made orthogonal by Löwdin's method, and our own script averages over energy, so counts and shares are approximate.", "A shell's centre is the mean energy of the middle 80% of its filled states, over all its element's atoms, and its marks are the means around their 10% and 90% points. Its count includes its share of the bonds, so a formally empty shell has one too.", "What a shell has below the lowest energy that is counted, as in the 2s bands of N, O and F, is left out, so its count can be short.", "Energies are from the valence-band top, and states are counted down to −12 eV, or −17 for Ge 4s. A shell may have gaps between its marks, so its centre is a mean and needn't be a level. Weight in a distant band can pull a mark far out, and the centre too.", "The shares of the highest filled and the lowest empty state are means over any states that are degenerate with them. Those within 0.3 eV can differ, since a flatter band nearby can outweigh that state.", "The rest of the states lies in shells that aren't named, such as most elements' outer s, or in no orbital, as between the atoms. Most metals' empty p shells aren't projected on, so their neighbours' counts and shares take in part of that weight.", "The remaining notes are on the crystal's structure and ground state.", "The gap of a halide in r²SCAN is typically 25 to 35% too narrow, by our tests."], "caution": "The crystal's structure or ground state is in some doubt; see the notes after the results.", "values": {"filled_shells": {"Zr 4d": {"electrons_per_atom": 1.5, "centre_eV": -4.65, "lower_mark_eV": -5.8, "upper_mark_eV": -3.3}, "Ge 4s": {"electrons_per_atom": 1.9, "centre_eV": -3.89, "lower_mark_eV": -7.7, "upper_mark_eV": -0.3}, "Ge 4p": {"electrons_per_atom": 0.7, "centre_eV": -5.02, "lower_mark_eV": -5.8, "upper_mark_eV": -3.9}, "F 2p": {"electrons_per_atom": 5.6, "centre_eV": -3.74, "lower_mark_eV": -5.4, "upper_mark_eV": -2.8}}, "shares_within_0.3_eV_of_the_valence_band_top_percent": {"F 2p": 47, "Ge 4s": 47, "Zr 4d": 2, "the rest": 5}, "shares_within_0.3_eV_of_the_conduction_band_bottom_percent": {"Zr 4d": 74, "F 2p": 12, "Ge 4p": 9, "the rest": 5}, "shares_of_the_highest_filled_state_percent": {"F 2p": 50, "Ge 4s": 47, "the rest": 3}, "shares_of_the_lowest_empty_state_percent": {"Zr 4d": 59, "Ge 4p": 26, "F 2p": 7, "the rest": 8}}, "structure": {"cell": {"a": 8.504}, "sites": [["Zr", "4a", 0, 0, 0], ["Ge", "4b", 0.5, 0.5, 0.5], ["F", "24e", 0.2371, 0, 0]], "relaxed_in": "r²SCAN", "starting_structure": "a calculated one from the Alexandria database"}, "ground_state": {"method": "r²SCAN", "program": "our DFT code", "energy_above_hull_meV_per_atom": 119, "magnetic_order": "none"}, "notes_on_the_results": {"notes": ["The remaining notes are on the crystal's structure and ground state.", "Another structure of this formula, one built by analogy with a form of ZrSnF₆, in space group P2/c, lies 106 meV per atom below the crystal."]}, "run_times": {"this_property": ["Our DFT code, r²SCAN single point with density of states (8 atoms, 5×5×5 k-mesh, 11×11×11 k-mesh for the density of states): 6 s on 4 vCPUs (AMD EPYC)."]}}